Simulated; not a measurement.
{"material": "amorphous Ti₀.₆Ga₀.₄O₁.₃₁N₀.₃₃ on GaN", "family": "amorphous insulators on GaN and silicon carbide", "design": {"channel": "GaN", "host": "Ti", "guest": "Ga", "share": 0.4, "nitrogen": 0.2}, "what": "one periodic stack of amorphous Ti₀.₆Ga₀.₄O₁.₃₁N₀.₃₃ and GaN(0001), with two interfaces", "formula": "Ga138Ti27H18N136O66", "method": "Quenched from the melt with the learned potential PET-MAD, and partly relaxed in r²SCAN with the channel's inner planes held. The barriers use this stack's line-up, HSE06 edges for the channel, and dielectric-dependent PBE0 edges for the vibrating glass. The channel is two mirrored halves, whose backs are capped with hydrogen and face each other across a gap.", "check_against_measurements": {"summary": "Barriers for holes were compared with 18 photoemission values from three groups, mostly of simple oxides on GaN. A change of insulator within one group's values was 0.63 eV off, against 1.03 eV for predicting no change, but among the metal oxides alone it was hardly better than predicting no change. Barriers for electrons failed the same check (1.6 eV off, no better than no change), and oxynitrides, the interface's own dipole and the other properties are unchecked.", "properties": {"barrier for holes": {"bar": "missed, with an error in a change of 0.63 eV, where 0.5 was allowed and predicting no change gives 1.03", "least_change_taken_as_resolved": "0.65 eV"}}, "failed": {"barrier for electrons": "an error in a change of 1.63 eV, against a bar of 0.50 and 1.60 for predicting no change"}}, "known_limit": "Against 12 measured cases on GaN and SiC, ten of this method's conduction edges were within about 0.8 eV, as often high as low. MgO's was about 3 eV too low, and that of an oxide of Al and Ti 1.5 eV too high. So a change in the barrier for electrons between insulators was no better than predicting none.", "caveats": ["By our own rule, a cell is partly crystallised if its cations' strongest Bragg peak is over half a perfect crystal's. Glassy ones have 0.15 to 0.4 of it, and some lie between.", "The hybrid's gaps of these glasses can miss those of real films by about 2 eV either way. Silica's is 9.9 eV against a measured 8.9 (Afanas'ev and Stesmans, 2000), and MgO's barriers on GaN are 2.3 eV for holes and 0.1 for electrons, against a measured 1.2 and 2.8 (Supardan and colleagues, 2019)."], "against_photoemission": "This very pair wasn't compared. In the check's TiO₂ on GaN, the insulator's conduction edge over the channel's valence edge is 0.53 eV above one group's measured value, and the barrier for holes is 0.34 eV above one group's measured value. Nitrogen moves the valence edge, and this design may miss by another amount.", "quench_ps": 13.8, "partly_crystallised": false, "strongest_bragg_peak_of_the_cations": 0.227, "barriers_ev": {"electrons": 0.855, "holes": 0.036}, "r2scan_gap_at_one_k_point_ev": 1.643, "largest_force_left_ev_angstrom": 0.115, "structure_from_learned_potential": {"lattice_angstrom": [[9.567, 5.524, 0.0], [-9.567, 5.524, 0.0], [0.0, 0.0, 46.119]], "sites_fractional": [["Ga", 0.0014, 0.5015, 0.6087], ["Ga", 0.161, 0.83, 0.6065], ["Ga", 0.9996, 0.0021, 0.6071], ["Ga", 0.1696, 0.3396, 0.6057], ["Ga", 0.3373, 0.6734, 0.6103], ["Ga", 0.3324, 0.1681, 0.6074], ["Ga", 0.5022, 0.5074, 0.6096], ["Ga", 0.6677, 0.8362, 0.6069], ["Ga", 0.4997, 0.0038, 0.6077], ["Ga", 0.6698, 0.3395, 0.6117], ["Ga", 0.8316, 0.6686, 0.6093], ["Ga", 0.8356, 0.1713, 0.608], ["N", 0.1691, 0.667, 0.5948], ["N", 0.3302, 0.9992, 0.5939], ["N", 0.1677, 0.171, 0.594], ["N", 0.3368, 0.5078, 0.5945], ["N", 0.5001, 0.8374, 0.5948], ["N", 0.5007, 0.3376, 0.5959], ["N", 0.6675, 0.6685, 0.5938], ["N", 0.8344, 0.0045, 0.5943], ["N", 0.6676, 0.1714, 0.5953], ["N", 0.835, 0.503, 0.5957], ["N", 0.9956, 0.8327, 0.5936], ["N", 0.0014, 0.3372, 0.5934], ["Ga", 0.1672, 0.666, 0.5523], ["Ga", 0.333, 0.9998, 0.5518], ["Ga", 0.167, 0.1671, 0.5516], ["Ga", 0.3348, 0.5019, 0.5522], ["Ga", 0.4994, 0.8334, 0.5522], ["Ga", 0.5008, 0.3345, 0.553], ["Ga", 0.6669, 0.6663, 0.552], ["Ga", 0.8336, 0.0008, 0.5519], ["Ga", 0.667, 0.168, 0.5526], ["Ga", 0.8333, 0.5002, 0.5529], ["Ga", 0.9986, 0.8324, 0.5517], ["Ga", 0.9999, 0.3341, 0.5516], ["N", 0.0, 0.5, 0.5382], ["N", 0.1667, 0.8333, 0.5382], ["N", 0.0, 0.0, 0.5382], ["N", 0.1667, 0.3333, 0.5382], ["N", 0.3333, 0.6667, 0.5382], ["N", 0.3333, 0.1667, 0.5382], ["N", 0.5, 0.5, 0.5382], ["N", 0.6667, 0.8333, 0.5382], ["N", 0.5, 0.0, 0.5382], ["N", 0.6667, 0.3333, 0.5382], ["N", 0.8333, 0.6667, 0.5382], ["N", 0.8333, 0.1667, 0.5382], ["Ga", 0.0, 0.5, 0.4957], ["Ga", 0.1667, 0.8333, 0.4957], ["Ga", 0.0, 0.0, 0.4957], ["Ga", 0.1667, 0.3333, 0.4957], ["Ga", 0.3333, 0.6667, 0.4957], ["Ga", 0.3333, 0.1667, 0.4957], ["Ga", 0.5, 0.5, 0.4957], ["Ga", 0.6667, 0.8333, 0.4957], ["Ga", 0.5, 0.0, 0.4957], ["Ga", 0.6667, 0.3333, 0.4957], ["Ga", 0.8333, 0.6667, 0.4957], ["Ga", 0.8333, 0.1667, 0.4957], ["N", 0.1667, 0.6667, 0.4819], ["N", 0.3333, 1.0, 0.4819], ["N", 0.1667, 0.1667, 0.4819], ["N", 0.3333, 0.5, 0.4819], ["N", 0.5, 0.8333, 0.4819], ["N", 0.5, 0.3333, 0.4819], ["N", 0.6667, 0.6667, 0.4819], ["N", 0.8333, 1.0, 0.4819], ["N", 0.6667, 0.1667, 0.4819], ["N", 0.8333, 0.5, 0.4819], ["N", 0.0, 0.8333, 0.4819], ["N", 1.0, 0.3333, 0.4819], ["Ga", 0.1667, 0.6667, 0.4394], ["Ga", 0.3333, 1.0, 0.4394], ["Ga", 0.1667, 0.1667, 0.4394], ["Ga", 0.3333, 0.5, 0.4394], ["Ga", 0.5, 0.8333, 0.4394], ["Ga", 0.5, 0.3333, 0.4394], ["Ga", 0.6667, 0.6667, 0.4394], ["Ga", 0.8333, 1.0, 0.4394], ["Ga", 0.6667, 0.1667, 0.4394], ["Ga", 0.8333, 0.5, 0.4394], ["Ga", 0.0, 0.8333, 0.4394], ["Ga", 1.0, 0.3333, 0.4394], ["N", 0.0, 0.5, 0.4256], ["N", 0.1667, 0.8333, 0.4256], ["N", 0.0, 0.0, 0.4256], ["N", 0.1667, 0.3333, 0.4256], ["N", 0.3333, 0.6667, 0.4256], ["N", 0.3333, 0.1667, 0.4256], ["N", 0.5, 0.5, 0.4256], ["N", 0.6667, 0.8333, 0.4256], ["N", 0.5, 0.0, 0.4256], ["N", 0.6667, 0.3333, 0.4256], ["N", 0.8333, 0.6667, 0.4256], ["N", 0.8333, 0.1667, 0.4256], ["Ga", 0.0, 0.5, 0.3831], ["Ga", 0.1667, 0.8333, 0.3831], ["Ga", 0.0, 0.0, 0.3831], ["Ga", 0.1667, 0.3333, 0.3831], ["Ga", 0.3333, 0.6667, 0.3831], ["Ga", 0.3333, 0.1667, 0.3831], ["Ga", 0.5, 0.5, 0.3831], ["Ga", 0.6667, 0.8333, 0.3831], ["Ga", 0.5, 0.0, 0.3831], ["Ga", 0.6667, 0.3333, 0.3831], ["Ga", 0.8333, 0.6667, 0.3831], ["Ga", 0.8333, 0.1667, 0.3831], ["N", 0.1667, 0.6667, 0.3692], ["N", 0.3333, 1.0, 0.3692], ["N", 0.1667, 0.1667, 0.3692], ["N", 0.3333, 0.5, 0.3692], ["N", 0.5, 0.8333, 0.3692], ["N", 0.5, 0.3333, 0.3692], ["N", 0.6667, 0.6667, 0.3692], ["N", 0.8333, 1.0, 0.3692], ["N", 0.6667, 0.1667, 0.3692], ["N", 0.8333, 0.5, 0.3692], ["N", 0.0, 0.8333, 0.3692], ["N", 1.0, 0.3333, 0.3692], ["H", 0.3333, 1.0, 0.3471], ["H", 0.1667, 0.1667, 0.3471], ["H", 0.3333, 0.5, 0.3471], ["H", 0.5, 0.8333, 0.3471], ["H", 0.6667, 0.6667, 0.3471], ["H", 0.6667, 0.1667, 0.3471], ["H", 0.8333, 0.5, 0.3471], ["H", 0.0, 0.8333, 0.3471], ["H", 1.0, 0.3333, 0.3471], ["Ga", 0.9996, 0.4994, 0.9989], ["Ga", 0.1653, 0.8343, 0.0027], ["Ga", 0.9973, 0.9996, 0.0011], ["Ga", 0.1618, 0.3306, 0.0013], ["Ga", 0.3304, 0.665, 0.0011], ["Ga", 0.3298, 0.1634, 0.0015], ["Ga", 0.4986, 0.497, 0.9987], ["Ga", 0.6659, 0.8317, 0.0009], ["Ga", 0.5001, 0.0008, 0.0013], ["Ga", 0.6681, 0.3358, 0.9995], ["Ga", 0.8312, 0.6673, 0.9994], ["Ga", 0.8338, 0.1714, 0.0015], ["N", 0.1657, 0.6667, 0.0143], ["N", 0.3344, 0.9998, 0.0146], ["N", 0.1642, 0.1626, 0.0152], ["N", 0.3322, 0.4994, 0.0135], ["N", 0.4994, 0.8323, 0.0138], ["N", 0.499, 0.3298, 0.0138], ["N", 0.6633, 0.6647, 0.0137], ["N", 0.8294, 0.0006, 0.0141], ["N", 0.6653, 0.1682, 0.0136], ["N", 0.8327, 0.5024, 0.0135], ["N", 0.997, 0.8328, 0.0141], ["N", 0.999, 0.3354, 0.0153], ["Ga", 0.166, 0.6656, 0.0566], ["Ga", 0.3338, 0.0004, 0.057], ["Ga", 0.1664, 0.1661, 0.057], ["Ga", 0.3337, 0.4997, 0.0561], ["Ga", 0.5001, 0.833, 0.0565], ["Ga", 0.5004, 0.3332, 0.0561], ["Ga", 0.6661, 0.6659, 0.0562], ["Ga", 0.8329, 0.0002, 0.0566], ["Ga", 0.6668, 0.1676, 0.0564], ["Ga", 0.8336, 0.5005, 0.0559], ["Ga", 0.9989, 0.833, 0.0566], ["Ga", 0.0003, 0.3342, 0.0568], ["N", 0.0, 0.5, 0.0702], ["N", 0.1667, 0.8333, 0.0702], ["N", 0.0, 0.0, 0.0702], ["N", 0.1667, 0.3333, 0.0702], ["N", 0.3333, 0.6667, 0.0702], ["N", 0.3333, 0.1667, 0.0702], ["N", 0.5, 0.5, 0.0702], ["N", 0.6667, 0.8333, 0.0702], ["N", 0.5, 0.0, 0.0702], ["N", 0.6667, 0.3333, 0.0702], ["N", 0.8333, 0.6667, 0.0702], ["N", 0.8333, 0.1667, 0.0702], ["Ga", 0.0, 0.5, 0.1126], ["Ga", 0.1667, 0.8333, 0.1126], ["Ga", 0.0, 0.0, 0.1126], ["Ga", 0.1667, 0.3333, 0.1126], ["Ga", 0.3333, 0.6667, 0.1126], ["Ga", 0.3333, 0.1667, 0.1126], ["Ga", 0.5, 0.5, 0.1126], ["Ga", 0.6667, 0.8333, 0.1126], ["Ga", 0.5, 0.0, 0.1126], ["Ga", 0.6667, 0.3333, 0.1126], ["Ga", 0.8333, 0.6667, 0.1126], ["Ga", 0.8333, 0.1667, 0.1126], ["N", 0.1667, 0.6667, 0.1265], ["N", 0.3333, 1.0, 0.1265], ["N", 0.1667, 0.1667, 0.1265], ["N", 0.3333, 0.5, 0.1265], ["N", 0.5, 0.8333, 0.1265], ["N", 0.5, 0.3333, 0.1265], ["N", 0.6667, 0.6667, 0.1265], ["N", 0.8333, 1.0, 0.1265], ["N", 0.6667, 0.1667, 0.1265], ["N", 0.8333, 0.5, 0.1265], ["N", 0.0, 0.8333, 0.1265], ["N", 1.0, 0.3333, 0.1265], ["Ga", 0.1667, 0.6667, 0.1689], ["Ga", 0.3333, 1.0, 0.1689], ["Ga", 0.1667, 0.1667, 0.1689], ["Ga", 0.3333, 0.5, 0.1689], ["Ga", 0.5, 0.8333, 0.1689], ["Ga", 0.5, 0.3333, 0.1689], ["Ga", 0.6667, 0.6667, 0.1689], ["Ga", 0.8333, 1.0, 0.1689], ["Ga", 0.6667, 0.1667, 0.1689], ["Ga", 0.8333, 0.5, 0.1689], ["Ga", 0.0, 0.8333, 0.1689], ["Ga", 1.0, 0.3333, 0.1689], ["N", 0.0, 0.5, 0.1828], ["N", 0.1667, 0.8333, 0.1828], ["N", 0.0, 0.0, 0.1828], ["N", 0.1667, 0.3333, 0.1828], ["N", 0.3333, 0.6667, 0.1828], ["N", 0.3333, 0.1667, 0.1828], ["N", 0.5, 0.5, 0.1828], ["N", 0.6667, 0.8333, 0.1828], ["N", 0.5, 0.0, 0.1828], ["N", 0.6667, 0.3333, 0.1828], ["N", 0.8333, 0.6667, 0.1828], ["N", 0.8333, 0.1667, 0.1828], ["Ga", 0.0, 0.5, 0.2253], ["Ga", 0.1667, 0.8333, 0.2253], ["Ga", 0.0, 0.0, 0.2253], ["Ga", 0.1667, 0.3333, 0.2253], ["Ga", 0.3333, 0.6667, 0.2253], ["Ga", 0.3333, 0.1667, 0.2253], ["Ga", 0.5, 0.5, 0.2253], ["Ga", 0.6667, 0.8333, 0.2253], ["Ga", 0.5, 0.0, 0.2253], ["Ga", 0.6667, 0.3333, 0.2253], ["Ga", 0.8333, 0.6667, 0.2253], ["Ga", 0.8333, 0.1667, 0.2253], ["N", 0.1667, 0.6667, 0.2391], ["N", 0.3333, 1.0, 0.2391], ["N", 0.1667, 0.1667, 0.2391], ["N", 0.3333, 0.5, 0.2391], ["N", 0.5, 0.8333, 0.2391], ["N", 0.5, 0.3333, 0.2391], ["N", 0.6667, 0.6667, 0.2391], ["N", 0.8333, 1.0, 0.2391], ["N", 0.6667, 0.1667, 0.2391], ["N", 0.8333, 0.5, 0.2391], ["N", 0.0, 0.8333, 0.2391], ["N", 1.0, 0.3333, 0.2391], ["H", 0.3333, 1.0, 0.2613], ["H", 0.1667, 0.1667, 0.2613], ["H", 0.3333, 0.5, 0.2613], ["H", 0.5, 0.8333, 0.2613], ["H", 0.6667, 0.6667, 0.2613], ["H", 0.6667, 0.1667, 0.2613], ["H", 0.8333, 0.5, 0.2613], ["H", 0.0, 0.8333, 0.2613], ["H", 1.0, 0.3333, 0.2613], ["Ti", 0.7585, 0.4843, 0.6809], ["O", 0.3424, 0.6874, 0.6523], ["Ti", 0.2471, 0.9899, 0.9346], ["O", 0.6428, 0.539, 0.6947], ["Ti", 0.6852, 0.7098, 0.6692], ["O", 0.7903, 0.7367, 0.7453], ["O", 0.1662, 0.6432, 0.8562], ["O", 0.3126, 0.3166, 0.9065], ["O", 0.8573, 0.0116, 0.9136], ["O", 0.5671, 0.1778, 0.865], ["O", 0.6511, 0.8275, 0.9578], ["O", 0.81, 0.1973, 0.7579], ["Ga", 0.3183, 0.8139, 0.777], ["O", 0.1571, 0.751, 0.8009], ["O", 0.2175, 0.6544, 0.7562], ["Ti", 0.9836, 0.1678, 0.9431], ["Ti", 0.7661, 0.646, 0.7788], ["Ga", 0.2095, 0.3976, 0.8917], ["O", 0.0305, 0.001, 0.646], ["Ga", 0.6077, 0.4334, 0.9381], ["N", 0.9828, 0.1601, 0.8049], ["O", 0.312, 0.3274, 0.8], ["O", 0.3044, 0.1401, 0.9604], ["O", 0.6012, 0.2202, 0.7605], ["O", 0.5368, 0.6898, 0.702], ["Ga", 0.3155, 0.3227, 0.947], ["O", 0.88, 0.2046, 0.6469], ["Ga", 0.3117, 0.169, 0.7869], ["O", 0.7906, 0.4952, 0.8533], ["O", 0.6916, 0.35, 0.9584], ["O", 0.8768, 0.7948, 0.8017], ["N", 0.3169, 0.3939, 0.701], ["Ti", 0.4243, 0.2568, 0.8842], ["Ga", 0.4239, 0.8643, 0.6748], ["O", 0.503, 0.985, 0.9603], ["O", 0.7397, 0.198, 0.9083], ["Ti", 0.9586, 0.8889, 0.7272], ["N", 0.1364, 0.0278, 0.7021], ["O", 0.1719, 0.8407, 0.9623], ["N", 0.9739, 0.0267, 0.7511], ["Ti", 0.1935, 0.5015, 0.7336], ["O", 0.329, 0.5875, 0.8094], ["O", 0.2201, 0.7854, 0.9129], ["O", 0.4884, 0.0108, 0.648], ["Ga", 0.7794, 0.5822, 0.8873], ["N", 0.8301, 0.7617, 0.9], ["N", 0.0028, 0.0818, 0.8621], ["Ti", 0.2633, 0.9626, 0.7243], ["O", 0.863, 0.2632, 0.8573], ["O", 0.3328, 0.6967, 0.9596], ["N", 0.2608, 0.8406, 0.6944], ["Ti", 0.3095, 0.7479, 0.8844], ["O", 0.5004, 0.8888, 0.9045], ["Ga", 0.4884, 0.5175, 0.7202], ["O", 0.1461, 0.3182, 0.7484], ["O", 0.1766, 0.373, 0.8514], ["Ti", 0.6581, 0.8653, 0.7178], ["O", 0.0074, 0.4491, 0.7446], ["Ti", 0.9009, 0.1515, 0.8851], ["Ti", 0.7622, 0.3456, 0.8731], ["Ga", 0.1488, 0.6695, 0.9454], ["O", 0.0634, 0.8482, 0.859], ["O", 0.1818, 0.372, 0.6462], ["O", 0.8086, 0.8593, 0.6976], ["O", 0.3169, 0.2234, 0.8546], ["Ti", 0.5055, 0.053, 0.8279], ["O", 0.3087, 0.5914, 0.8962], ["Ti", 0.8178, 0.833, 0.938], ["O", 0.9559, 0.986, 0.9612], ["O", 0.4193, 0.1219, 0.8086], ["N", 0.6614, 0.3393, 0.6527], ["O", 0.5385, 0.4309, 0.7483], ["Ga", 0.503, 0.176, 0.6644], ["O", 0.6457, 0.9204, 0.7549], ["Ga", 0.3372, 0.5149, 0.6682], ["O", 0.8654, 0.4693, 0.9041], ["Ti", 0.0211, 0.3339, 0.6663], ["O", 0.0978, 0.8513, 0.743], ["O", 0.8534, 0.2006, 0.9612], ["O", 0.4028, 0.0994, 0.9099], ["Ti", 0.1355, 0.1874, 0.8327], ["O", 0.1271, 0.8064, 0.6464], ["O", 0.7188, 0.3634, 0.7139], ["Ga", 0.5554, 0.0791, 0.8999], ["O", 0.1489, 0.0512, 0.8082], ["Ga", 0.8723, 0.2434, 0.816], ["O", 0.583, 0.9433, 0.6973], ["O", 0.0305, 0.2316, 0.6972], ["Ga", 0.9713, 0.1909, 0.763], ["N", 0.8453, 0.5235, 0.7736], ["O", 0.952, 0.619, 0.6931], ["O", 0.3597, 0.8985, 0.8552], ["Ga", 0.1754, 0.8072, 0.8385], ["O", 0.3257, 0.1378, 0.6478], ["N", 0.1479, 0.2884, 0.9618], ["Ti", 0.4982, 0.8396, 0.9438], ["O", 0.8114, 0.6945, 0.9598], ["O", 0.5935, 0.5908, 0.7968], ["Ga", 0.9691, 0.976, 0.7914], ["Ga", 0.8533, 0.3628, 0.9378], ["O", 0.319, 0.1634, 0.7472], ["O", 0.7959, 0.6507, 0.6496], ["Ti", 0.1127, 0.6668, 0.6766], ["Ti", 0.9907, 0.9229, 0.882], ["O", 0.4439, 0.1429, 0.7022], ["Ti", 0.4148, 0.51, 0.7872], ["N", 0.0319, 0.2851, 0.9083], ["N", 0.0072, 0.5067, 0.9585], ["N", 0.487, 0.468, 0.9586], ["Ti", 0.1691, 0.5121, 0.8298], ["O", 0.166, 0.5313, 0.6947], ["O", 0.4708, 0.9046, 0.8004], ["N", 0.6807, 0.1317, 0.81], ["O", 0.6732, 0.8313, 0.6462], ["N", 0.0118, 0.4368, 0.8071], ["Ti", 0.6091, 0.0511, 0.7715], ["Ti", 0.1609, 0.9845, 0.6639], ["Ti", 0.5207, 0.2688, 0.7335], ["O", 0.0151, 0.4987, 0.6494], ["O", 0.4992, 0.5487, 0.6486], ["O", 0.3849, 0.5593, 0.7503], ["N", 0.6025, 0.4161, 0.8976], ["Ti", 0.1734, 0.2226, 0.7151], ["Ga", 0.805, 0.3639, 0.7488], ["O", 0.3968, 0.9618, 0.7517], ["Ti", 0.0276, 0.5686, 0.7781], ["O", 0.1144, 0.9904, 0.9141]]}, "structure_after_r2scan": {"lattice_angstrom": [[9.567, 5.524, 0.0], [-9.567, 5.524, 0.0], [0.0, 0.0, 46.119]], "sites_fractional": [["Ga", 0.0025, 0.5007, 0.6088], ["Ga", 0.162, 0.8294, 0.6065], ["Ga", 0.0009, 0.0015, 0.6073], ["Ga", 0.17, 0.3387, 0.6058], ["Ga", 0.3378, 0.6724, 0.6099], ["Ga", 0.3333, 0.1674, 0.6075], ["Ga", 0.502, 0.5065, 0.6095], ["Ga", 0.6687, 0.8353, 0.6071], ["Ga", 0.5002, 0.0026, 0.6075], ["Ga", 0.6709, 0.3391, 0.6115], ["Ga", 0.8321, 0.6674, 0.6091], ["Ga", 0.8361, 0.1705, 0.608], ["N", 0.1697, 0.6664, 0.5947], ["N", 0.3307, 0.9987, 0.5938], ["N", 0.1688, 0.1705, 0.5941], ["N", 0.3369, 0.5071, 0.5943], ["N", 0.5013, 0.8365, 0.5946], ["N", 0.5013, 0.3371, 0.5958], ["N", 0.6679, 0.6678, 0.5937], ["N", 0.8355, 0.0037, 0.5944], ["N", 0.6683, 0.1707, 0.5952], ["N", 0.8363, 0.5025, 0.5955], ["N", 0.9965, 0.8321, 0.5937], ["N", 0.002, 0.3365, 0.5933], ["Ga", 0.1673, 0.666, 0.5523], ["Ga", 0.3329, 0.9997, 0.5518], ["Ga", 0.1672, 0.1671, 0.5518], ["Ga", 0.3347, 0.5018, 0.5522], ["Ga", 0.4997, 0.8334, 0.5522], ["Ga", 0.5008, 0.3345, 0.553], ["Ga", 0.667, 0.6663, 0.5521], ["Ga", 0.8337, 0.0007, 0.5521], ["Ga", 0.6671, 0.1679, 0.5527], ["Ga", 0.8334, 0.5002, 0.5529], ["Ga", 0.9986, 0.8324, 0.5519], ["Ga", 0.0, 0.334, 0.5517], ["N", 0.0, 0.5, 0.5382], ["N", 0.1667, 0.8333, 0.5382], ["N", 0.0, 0.0, 0.5382], ["N", 0.1667, 0.3333, 0.5382], ["N", 0.3333, 0.6667, 0.5382], ["N", 0.3333, 0.1667, 0.5382], ["N", 0.5, 0.5, 0.5382], ["N", 0.6667, 0.8333, 0.5382], ["N", 0.5, 0.0, 0.5382], ["N", 0.6667, 0.3333, 0.5382], ["N", 0.8333, 0.6667, 0.5382], ["N", 0.8333, 0.1667, 0.5382], ["Ga", 0.0, 0.5, 0.4957], ["Ga", 0.1667, 0.8333, 0.4957], ["Ga", 0.0, 0.0, 0.4957], ["Ga", 0.1667, 0.3333, 0.4957], ["Ga", 0.3333, 0.6667, 0.4957], ["Ga", 0.3333, 0.1667, 0.4957], ["Ga", 0.5, 0.5, 0.4957], ["Ga", 0.6667, 0.8333, 0.4957], ["Ga", 0.5, 0.0, 0.4957], ["Ga", 0.6667, 0.3333, 0.4957], ["Ga", 0.8333, 0.6667, 0.4957], ["Ga", 0.8333, 0.1667, 0.4957], ["N", 0.1667, 0.6667, 0.4819], ["N", 0.3333, 1.0, 0.4819], ["N", 0.1667, 0.1667, 0.4819], ["N", 0.3333, 0.5, 0.4819], ["N", 0.5, 0.8333, 0.4819], ["N", 0.5, 0.3333, 0.4819], ["N", 0.6667, 0.6667, 0.4819], ["N", 0.8333, 1.0, 0.4819], ["N", 0.6667, 0.1667, 0.4819], ["N", 0.8333, 0.5, 0.4819], ["N", 0.0, 0.8333, 0.4819], ["N", 1.0, 0.3333, 0.4819], ["Ga", 0.1667, 0.6667, 0.4394], ["Ga", 0.3333, 1.0, 0.4394], ["Ga", 0.1667, 0.1667, 0.4394], ["Ga", 0.3333, 0.5, 0.4394], ["Ga", 0.5, 0.8333, 0.4394], ["Ga", 0.5, 0.3333, 0.4394], ["Ga", 0.6667, 0.6667, 0.4394], ["Ga", 0.8333, 1.0, 0.4394], ["Ga", 0.6667, 0.1667, 0.4394], ["Ga", 0.8333, 0.5, 0.4394], ["Ga", 0.0, 0.8333, 0.4394], ["Ga", 1.0, 0.3333, 0.4394], ["N", 0.0, 0.5, 0.4256], ["N", 0.1667, 0.8333, 0.4256], ["N", 0.0, 0.0, 0.4256], ["N", 0.1667, 0.3333, 0.4256], ["N", 0.3333, 0.6667, 0.4256], ["N", 0.3333, 0.1667, 0.4256], ["N", 0.5, 0.5, 0.4256], ["N", 0.6667, 0.8333, 0.4256], ["N", 0.5, 0.0, 0.4256], ["N", 0.6667, 0.3333, 0.4256], ["N", 0.8333, 0.6667, 0.4256], ["N", 0.8333, 0.1667, 0.4256], ["Ga", 0.0, 0.5, 0.3831], ["Ga", 0.1667, 0.8333, 0.3831], ["Ga", 0.0, 0.0, 0.3831], ["Ga", 0.1667, 0.3333, 0.3831], ["Ga", 0.3333, 0.6667, 0.3831], ["Ga", 0.3333, 0.1667, 0.3831], ["Ga", 0.5, 0.5, 0.3831], ["Ga", 0.6667, 0.8333, 0.3831], ["Ga", 0.5, 0.0, 0.3831], ["Ga", 0.6667, 0.3333, 0.3831], ["Ga", 0.8333, 0.6667, 0.3831], ["Ga", 0.8333, 0.1667, 0.3831], ["N", 0.1667, 0.6667, 0.3692], ["N", 0.3333, 1.0, 0.3692], ["N", 0.1667, 0.1667, 0.3692], ["N", 0.3333, 0.5, 0.3692], ["N", 0.5, 0.8333, 0.3692], ["N", 0.5, 0.3333, 0.3692], ["N", 0.6667, 0.6667, 0.3692], ["N", 0.8333, 1.0, 0.3692], ["N", 0.6667, 0.1667, 0.3692], ["N", 0.8333, 0.5, 0.3692], ["N", 0.0, 0.8333, 0.3692], ["N", 1.0, 0.3333, 0.3692], ["H", 0.3333, 1.0, 0.3471], ["H", 0.1667, 0.1667, 0.3471], ["H", 0.3333, 0.5, 0.3471], ["H", 0.5, 0.8333, 0.3471], ["H", 0.6667, 0.6667, 0.3471], ["H", 0.6667, 0.1667, 0.3471], ["H", 0.8333, 0.5, 0.3471], ["H", 0.0, 0.8333, 0.3471], ["H", 1.0, 0.3333, 0.3471], ["Ga", 0.0003, 0.4984, 0.9987], ["Ga", 0.1658, 0.8323, 0.0022], ["Ga", 0.9981, 0.9976, 0.0005], ["Ga", 0.1619, 0.3287, 0.0007], ["Ga", 0.331, 0.6632, 0.0009], ["Ga", 0.3307, 0.1615, 0.0013], ["Ga", 0.4987, 0.4956, 0.9983], ["Ga", 0.6665, 0.8303, 0.0003], ["Ga", 0.5003, 0.9991, 0.0007], ["Ga", 0.6687, 0.3346, 0.9992], ["Ga", 0.831, 0.6656, 0.999], ["Ga", 0.8348, 0.1697, 0.0009], ["N", 0.1665, 0.6654, 0.0143], ["N", 0.3347, 0.9978, 0.0145], ["N", 0.1647, 0.1607, 0.0151], ["N", 0.3323, 0.4976, 0.0134], ["N", 0.5003, 0.8313, 0.0136], ["N", 0.4997, 0.3284, 0.0137], ["N", 0.6638, 0.6639, 0.0136], ["N", 0.8304, 0.999, 0.0137], ["N", 0.6661, 0.1667, 0.0133], ["N", 0.8335, 0.5014, 0.0134], ["N", 0.9975, 0.831, 0.0138], ["N", 0.9994, 0.3338, 0.0151], ["Ga", 0.1661, 0.6656, 0.0564], ["Ga", 0.3338, 0.0002, 0.0568], ["Ga", 0.1663, 0.1659, 0.0567], ["Ga", 0.3335, 0.4995, 0.0559], ["Ga", 0.5002, 0.8329, 0.0563], ["Ga", 0.5005, 0.333, 0.056], ["Ga", 0.6661, 0.6658, 0.0559], ["Ga", 0.8329, 0.0001, 0.0563], ["Ga", 0.6668, 0.1674, 0.0561], ["Ga", 0.8337, 0.5005, 0.0557], ["Ga", 0.9989, 0.8328, 0.0563], ["Ga", 0.0004, 0.3341, 0.0566], ["N", 0.0, 0.5, 0.0702], ["N", 0.1667, 0.8333, 0.0702], ["N", 0.0, 0.0, 0.0702], ["N", 0.1667, 0.3333, 0.0702], ["N", 0.3333, 0.6667, 0.0702], ["N", 0.3333, 0.1667, 0.0702], ["N", 0.5, 0.5, 0.0702], ["N", 0.6667, 0.8333, 0.0702], ["N", 0.5, 0.0, 0.0702], ["N", 0.6667, 0.3333, 0.0702], ["N", 0.8333, 0.6667, 0.0702], ["N", 0.8333, 0.1667, 0.0702], ["Ga", 0.0, 0.5, 0.1126], ["Ga", 0.1667, 0.8333, 0.1126], ["Ga", 0.0, 0.0, 0.1126], ["Ga", 0.1667, 0.3333, 0.1126], ["Ga", 0.3333, 0.6667, 0.1126], ["Ga", 0.3333, 0.1667, 0.1126], ["Ga", 0.5, 0.5, 0.1126], ["Ga", 0.6667, 0.8333, 0.1126], ["Ga", 0.5, 0.0, 0.1126], ["Ga", 0.6667, 0.3333, 0.1126], ["Ga", 0.8333, 0.6667, 0.1126], ["Ga", 0.8333, 0.1667, 0.1126], ["N", 0.1667, 0.6667, 0.1265], ["N", 0.3333, 1.0, 0.1265], ["N", 0.1667, 0.1667, 0.1265], ["N", 0.3333, 0.5, 0.1265], ["N", 0.5, 0.8333, 0.1265], ["N", 0.5, 0.3333, 0.1265], ["N", 0.6667, 0.6667, 0.1265], ["N", 0.8333, 1.0, 0.1265], ["N", 0.6667, 0.1667, 0.1265], ["N", 0.8333, 0.5, 0.1265], ["N", 0.0, 0.8333, 0.1265], ["N", 1.0, 0.3333, 0.1265], ["Ga", 0.1667, 0.6667, 0.1689], ["Ga", 0.3333, 1.0, 0.1689], ["Ga", 0.1667, 0.1667, 0.1689], ["Ga", 0.3333, 0.5, 0.1689], ["Ga", 0.5, 0.8333, 0.1689], ["Ga", 0.5, 0.3333, 0.1689], ["Ga", 0.6667, 0.6667, 0.1689], ["Ga", 0.8333, 1.0, 0.1689], ["Ga", 0.6667, 0.1667, 0.1689], ["Ga", 0.8333, 0.5, 0.1689], ["Ga", 0.0, 0.8333, 0.1689], ["Ga", 1.0, 0.3333, 0.1689], ["N", 0.0, 0.5, 0.1828], ["N", 0.1667, 0.8333, 0.1828], ["N", 0.0, 0.0, 0.1828], ["N", 0.1667, 0.3333, 0.1828], ["N", 0.3333, 0.6667, 0.1828], ["N", 0.3333, 0.1667, 0.1828], ["N", 0.5, 0.5, 0.1828], ["N", 0.6667, 0.8333, 0.1828], ["N", 0.5, 0.0, 0.1828], ["N", 0.6667, 0.3333, 0.1828], ["N", 0.8333, 0.6667, 0.1828], ["N", 0.8333, 0.1667, 0.1828], ["Ga", 0.0, 0.5, 0.2253], ["Ga", 0.1667, 0.8333, 0.2253], ["Ga", 0.0, 0.0, 0.2253], ["Ga", 0.1667, 0.3333, 0.2253], ["Ga", 0.3333, 0.6667, 0.2253], ["Ga", 0.3333, 0.1667, 0.2253], ["Ga", 0.5, 0.5, 0.2253], ["Ga", 0.6667, 0.8333, 0.2253], ["Ga", 0.5, 0.0, 0.2253], ["Ga", 0.6667, 0.3333, 0.2253], ["Ga", 0.8333, 0.6667, 0.2253], ["Ga", 0.8333, 0.1667, 0.2253], ["N", 0.1667, 0.6667, 0.2391], ["N", 0.3333, 1.0, 0.2391], ["N", 0.1667, 0.1667, 0.2391], ["N", 0.3333, 0.5, 0.2391], ["N", 0.5, 0.8333, 0.2391], ["N", 0.5, 0.3333, 0.2391], ["N", 0.6667, 0.6667, 0.2391], ["N", 0.8333, 1.0, 0.2391], ["N", 0.6667, 0.1667, 0.2391], ["N", 0.8333, 0.5, 0.2391], ["N", 0.0, 0.8333, 0.2391], ["N", 1.0, 0.3333, 0.2391], ["H", 0.3333, 1.0, 0.2613], ["H", 0.1667, 0.1667, 0.2613], ["H", 0.3333, 0.5, 0.2613], ["H", 0.5, 0.8333, 0.2613], ["H", 0.6667, 0.6667, 0.2613], ["H", 0.6667, 0.1667, 0.2613], ["H", 0.8333, 0.5, 0.2613], ["H", 0.0, 0.8333, 0.2613], ["H", 1.0, 0.3333, 0.2613], ["Ti", 0.7631, 0.4786, 0.6812], ["O", 0.344, 0.6864, 0.6517], ["Ti", 0.2568, 0.9865, 0.9348], ["O", 0.6458, 0.5335, 0.6942], ["Ti", 0.6852, 0.7027, 0.6687], ["O", 0.7978, 0.7268, 0.745], ["O", 0.1729, 0.6371, 0.8561], ["O", 0.3188, 0.3079, 0.9065], ["O", 0.8624, 0.0055, 0.9126], ["O", 0.5786, 0.1703, 0.865], ["O", 0.6522, 0.8254, 0.9575], ["O", 0.8177, 0.1901, 0.7569], ["Ga", 0.3283, 0.8077, 0.7766], ["O", 0.1665, 0.7427, 0.8005], ["O", 0.2263, 0.6494, 0.7556], ["Ti", 0.987, 0.1634, 0.9429], ["Ti", 0.7746, 0.6389, 0.7786], ["Ga", 0.2208, 0.3931, 0.8912], ["O", 0.0346, 0.0007, 0.646], ["Ga", 0.6147, 0.4393, 0.9383], ["N", 0.9939, 0.154, 0.8048], ["O", 0.3182, 0.3197, 0.7994], ["O", 0.3092, 0.1368, 0.9604], ["O", 0.6113, 0.2139, 0.7599], ["O", 0.5363, 0.6825, 0.7015], ["Ga", 0.3185, 0.3156, 0.9469], ["O", 0.8825, 0.2032, 0.6467], ["Ga", 0.3231, 0.1629, 0.787], ["O", 0.7977, 0.486, 0.8535], ["O", 0.6946, 0.3506, 0.9586], ["O", 0.8869, 0.7874, 0.8012], ["N", 0.3208, 0.3878, 0.7004], ["Ti", 0.4348, 0.2551, 0.8844], ["Ga", 0.4283, 0.8619, 0.6742], ["O", 0.4997, 0.9799, 0.9599], ["O", 0.7458, 0.203, 0.9093], ["Ti", 0.9624, 0.8808, 0.727], ["N", 0.1419, 0.0223, 0.7021], ["O", 0.1753, 0.8353, 0.962], ["N", 0.9808, 0.0191, 0.7511], ["Ti", 0.1991, 0.495, 0.7334], ["O", 0.3368, 0.5831, 0.809], ["O", 0.2302, 0.7797, 0.9128], ["O", 0.4911, 0.0086, 0.6475], ["Ga", 0.7887, 0.575, 0.8879], ["N", 0.8389, 0.7562, 0.9005], ["N", 0.0162, 0.0742, 0.862], ["Ti", 0.266, 0.9547, 0.7246], ["O", 0.8706, 0.2533, 0.8575], ["O", 0.3346, 0.69, 0.9596], ["N", 0.2657, 0.8357, 0.6942], ["Ti", 0.3187, 0.7428, 0.8837], ["O", 0.5105, 0.8866, 0.9044], ["Ga", 0.4928, 0.5103, 0.7199], ["O", 0.1506, 0.3114, 0.7479], ["O", 0.1828, 0.3644, 0.851], ["Ti", 0.6599, 0.8596, 0.7169], ["O", 0.0143, 0.4453, 0.7437], ["Ti", 0.9155, 0.1435, 0.884], ["Ti", 0.7721, 0.3377, 0.8731], ["Ga", 0.1518, 0.6645, 0.9449], ["O", 0.0717, 0.8405, 0.8587], ["O", 0.182, 0.3693, 0.646], ["O", 0.8096, 0.8517, 0.6976], ["O", 0.3336, 0.2258, 0.8539], ["Ti", 0.5172, 0.0474, 0.8277], ["O", 0.3227, 0.5875, 0.8943], ["Ti", 0.821, 0.8276, 0.9374], ["O", 0.9586, 0.9809, 0.9606], ["O", 0.4325, 0.1185, 0.8086], ["N", 0.6645, 0.3375, 0.6523], ["O", 0.5457, 0.4231, 0.7471], ["Ga", 0.5072, 0.174, 0.6642], ["O", 0.649, 0.9125, 0.7541], ["Ga", 0.3371, 0.5128, 0.6687], ["O", 0.8762, 0.469, 0.9039], ["Ti", 0.0223, 0.3313, 0.6664], ["O", 0.1005, 0.8418, 0.7425], ["O", 0.8561, 0.1956, 0.9608], ["O", 0.4102, 0.0946, 0.9099], ["Ti", 0.1474, 0.182, 0.8318], ["O", 0.1312, 0.805, 0.6463], ["O", 0.7277, 0.3586, 0.7131], ["Ga", 0.5642, 0.077, 0.9005], ["O", 0.1594, 0.0443, 0.8081], ["Ga", 0.8832, 0.2382, 0.816], ["O", 0.5883, 0.9407, 0.6963], ["O", 0.0345, 0.2278, 0.6966], ["Ga", 0.9779, 0.1829, 0.763], ["N", 0.8544, 0.5178, 0.773], ["O", 0.9564, 0.619, 0.6924], ["O", 0.3674, 0.8904, 0.8547], ["Ga", 0.1838, 0.8002, 0.8379], ["O", 0.3289, 0.1353, 0.6477], ["N", 0.1502, 0.2838, 0.9615], ["Ti", 0.4985, 0.835, 0.9435], ["O", 0.8076, 0.6845, 0.9593], ["O", 0.6005, 0.5819, 0.7961], ["Ga", 0.9791, 0.969, 0.7912], ["Ga", 0.8536, 0.3597, 0.9379], ["O", 0.3265, 0.1552, 0.7473], ["O", 0.7978, 0.6485, 0.6491], ["Ti", 0.1179, 0.665, 0.6765], ["Ti", 0.0012, 0.9148, 0.8819], ["O", 0.4488, 0.1378, 0.7017], ["Ti", 0.4215, 0.5035, 0.7872], ["N", 0.0431, 0.2794, 0.9076], ["N", 0.0097, 0.5021, 0.9583], ["N", 0.4875, 0.4662, 0.9583], ["Ti", 0.1782, 0.5063, 0.8299], ["O", 0.1753, 0.5291, 0.694], ["O", 0.4799, 0.9009, 0.8001], ["N", 0.6922, 0.1249, 0.8097], ["O", 0.6757, 0.8276, 0.6463], ["N", 0.0225, 0.4314, 0.8067], ["Ti", 0.6179, 0.0462, 0.7711], ["Ti", 0.1639, 0.9818, 0.6638], ["Ti", 0.5233, 0.2586, 0.7335], ["O", 0.0182, 0.4967, 0.6491], ["O", 0.4989, 0.5464, 0.6485], ["O", 0.3901, 0.5494, 0.7504], ["N", 0.6093, 0.4139, 0.898], ["Ti", 0.1755, 0.2175, 0.7145], ["Ga", 0.8118, 0.3572, 0.7484], ["O", 0.4039, 0.9557, 0.7513], ["Ti", 0.0367, 0.5638, 0.7776], ["O", 0.1244, 0.9852, 0.914]]}, "definitions": "The barrier for holes is the channel's valence edge less the insulator's, and that for electrons is the insulator's conduction edge less the channel's. By our own rule, the glass's valence edge passes over one filled level for every 20 anions, which in oxides usually puts it 0.2 to 0.7 eV under the highest, and with nitrogen can put it further. Its conduction edge passes over up to as many empty levels that are spread over fewer than ten atoms.", "run_times": ["r²SCAN and HSE06 on the channel's crystal (4 atoms): 11 s on 16 vCPUs (Intel Xeon).", "melt, quench and vibrations of the glass with PET-MAD, 6 runs (113 atoms): 3,117 to 3,287 s each on 4 vCPUs (AMD EPYC).", "r²SCAN relaxation of the glass in the DFT code, 6 runs (113 atoms): 217 to 838 s each on 16 vCPUs (AMD EPYC, Intel Xeon).", "levels of the glass in the DFT code, once with HSE06 and twice with dielectric-dependent PBE0, 6 runs (113 atoms): 338 to 875 s each on 16 vCPUs (AMD EPYC, Intel Xeon).", "melt and quench of the insulator on the channel with PET-MAD, 10 runs (295 atoms): 1,272 to 5,015 s each on 16 vCPUs (AMD EPYC).", "r²SCAN relaxation of the stack in the DFT code, 10 runs (385 atoms): 365 to 771 s each on 16 vCPUs (AMD EPYC, Intel Xeon)."]}